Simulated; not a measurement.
{"formula": "GaAs", "crystal": "GaAs", "space_group": "F-43m", "property": "how much a point defect lowers the lattice thermal conductivity", "of": {"defect": "Sn on As's site", "site": "4c (0.25, 0.25, 0.25)", "charge": 1, "unpaired_electrons": 2, "guest's_distance_from_that_site_in_r²SCAN_Å": 0.02, "masses_amu": {"Sn": 118.7, "As": 74.9}, "1e20_per_cm3_as_percent_of_the_atoms": 0.23}, "series": ["Defects on As's site in GaAs, at a charge of +1, as scatterers of heat", "Sn on As's site in GaAs, at each charge, as a scatterer of heat", "Sn on As's site in different crystals, at a charge of +1, as a scatterer of heat"], "method": {"programs": "VASP 6.6.1 for the forces, phono3py 4.13 for three-phonon scattering and the Boltzmann equation, FourPhonon 1.3 for four-phonon scattering, and our own scripts for the sum over the three lowest branches, isotope scattering (by Tamura's formula), relaxations, force constants and T-matrix", "steps": ["The defect's spin and starting structure were taken from a separate search of ours in VASP, among several structures.", "It was relaxed in r²SCAN in supercells of 64 and 216 sites, and from r²SCAN's structure in HSE06 and in PBEsol in 64, each at that method's own lattice constants, in a uniform background charge, with its spin held. Since one k-point can distort a defect in the small supercell, r²SCAN relaxed it there with 4 symmetric ones, and the force that one alone then leaves was taken out of the other two methods' relaxations. Its distances and stretching constants are given for the large supercell in r²SCAN, and for the small one in the other two. ", "In each of those, force constants were calculated for the guest and its first neighbours, and for any far-moved or spin-bearing atoms and their neighbours, by moves of ±0.02 Å, with symmetry used for equivalent atoms. In r²SCAN's small supercell that was done for the nearest 17 atoms, out to about the second neighbours, and every method takes the outer ones' part from there. HSE06 and PBEsol take the change from the small supercell to the large one from r²SCAN. Further out, to about 11 Å, the change in the force constants comes from the defect's strain and the pure crystal's third-order constants.", "Each phonon's rate of scattering is the T-matrix's, which holds to all orders for one defect in an endless crystal (after Mingo and others, 2010). It's averaged over the defect's orientations, multiplied by the concentration, and added to the phonon's other rates. A rate that is given for a frequency is a weighted mean over the phonons within about 12% of it, each scaled to it as the fourth power (or within about 20% and as the square, for the pure crystal's). So near a sharp resonance it can be far from the rate at that very frequency. Mass and bonds interfere, so their separate parts don't add up to the whole. A resonance here is a frequency at which one scattering channel's phase shift rises through an odd multiple of π/2, where that channel scatters as strongly as it can. It may be sharp or very broad, and is counted only if the shift goes on by at least 0.1π before it falls back. The shifts are found with the crystal's spectrum smoothed over about 0.2% of its highest frequency, so a resonance that needs a sharper feature of that spectrum, such as a flat band's edge, isn't counted. In 200 tests on coarser grids of frequencies and wavevectors, 96% gave the same result within 3%. In the others the lowest resonance moved by up to 60%, or was found on only one grid.", "The pure crystal was relaxed in each method, at 0 K and with no thermal expansion. HSE06's was relaxed in r²SCAN with the hybrid's change in the forces and stress added, as found in a supercell of 64 atoms.", "Its harmonic force constants come from moving each atom by ±0.02 Å, in r²SCAN in a supercell of 216 atoms. HSE06's and PBEsol's are those, plus the method's own difference from r²SCAN in 64 atoms. Each supercell has one k-point, away from Γ, and a cutoff of 420 eV. The host's Ga has its d shell in the PAW core. The dipoles' long-range part has VASP's Born charges in PBEsol, and the electronic permittivity in r²SCAN from our DFT code. It's multiplied by 1.01 in HSE06 and 0.88 in PBEsol, as fitted to their distant force constants.", "Its third- and fourth-order constants were fitted to the forces in small, randomly shaken supercells, in r²SCAN and in PBEsol. HSE06 has no fit of its own. It takes r²SCAN's, with the third order multiplied by 1.03, the ratio of the two methods' cubic forces in one shaken supercell.", "The conductivity is the lattice's alone, with three-phonon, four-phonon and natural isotope scattering, and is a mean over directions unless one is named. Relaxation times were summed over a mesh of 29,791 wavevectors, except in the three lowest branches, which our own script summed over 6,000 distinct ones that crowd towards Γ. There the three- and four-phonon rates are interpolated, with the three-phonon ones near Γ calculated on meshes two and four times as fine. For longer waves than were calculated, both are taken to fall as the square of the frequency. What the full solution of the Boltzmann equation adds to the relaxation times' result was taken from a mesh of 9,261 wavevectors, and the tunnelling between branches was added."], "known_error": "This method missed our pass mark against measurements at 300 K. For 11 impurities that give few free carriers, r²SCAN's added thermal resistivity is typically off by a factor of 1.6, either way, where the mark was 1.5. The worst three are off by 2.5 to 3, and the conductivity itself typically by 22%. Of 21 pairs of their samples that differ clearly, 15 are in the right order. A twelfth impurity gave no result. It's much worse for dopants that give free carriers. For five in Si, 3C-SiC and GaN, the measured added resistivity is typically four times r²SCAN's, and can be far more, probably because the carriers' own scattering is left out. So these values aren't those of a crystal with that many free carriers. The change in the force constants is cut off beyond the nearest atoms, in every method alike. Against r²SCAN's own forces for a frozen sound wave, on ten dopants, that put the bonds' part of the scattering off by about 10% in the middle of the acoustic band, and by a typical factor of 1.5 (2.7 at worst) at the lowest frequencies tested, either way. Against published calculations of 12 defects, r²SCAN's added resistivity is within 40% for nine. For three shallow dopants it's about two to four times smaller than theirs, which we haven't explained."}, "results": {"r²SCAN": {"mean_conductivity_at_300_K_without_free_carriers_W_per_m_K": {"pure": 43.2, "1e17 per cm³": 43.1, "1e18 per cm³": 42.6, "1e19 per cm³": 38.9, "1e20 per cm³": 25.4, "1e21 per cm³": 11.1}, "defects_per_cm3_that_lower_it_by": {"a tenth": 1e+19, "half": 1.7e+20}, "with_1e20_defects_per_cm3": {"fall_at_300_K_percent": 41, "added_thermal_resistivity_at_300_K_m_K_per_kW": 16, "conductivity_at_300_K_with_part_of_the_scattering_W_per_m_K": {"the change of mass alone": 38.5, "the change of the bonds alone": 27.7}, "other_conductivities_W_per_m_K": {"at 200 K": {"pure": 70.5, "with_defects": 35.4}, "at 400 K": {"pure": 30.7, "with_defects": 20.0}, "at 600 K": {"pure": 19.0, "with_defects": 14.0}, "with boundaries that limit free paths to 20 nm, at 300 K": {"pure": 7.19, "with_defects": 5.38}, "with boundaries that limit free paths to 100 nm, at 300 K": {"pure": 16.6, "with_defects": 10.2}, "with boundaries that limit free paths to 1000 nm, at 300 K": {"pure": 31.2, "with_defects": 17.2}}, "below_which_half_of_the_heat_is_carried_by_relaxation_times_at_300_K": {"frequency_THz": {"pure": 1.8}, "free_path_nm": {"pure": 190}}, "mean_scattering_rates_of_phonons_at_300_K_per_ns": {"0.5 THz": {"by_the_defects": 0.052, "by_their_mass_alone": 0.0044, "by_their_bonds_alone": 0.047, "in_the_pure_crystal": 2.2}, "1 THz": {"by_the_defects": 1.2, "by_their_mass_alone": 0.091, "by_their_bonds_alone": 1.0, "in_the_pure_crystal": 4.8}, "1.5 THz": {"by_the_defects": 14, "by_their_mass_alone": 0.81, "by_their_bonds_alone": 9.6, "in_the_pure_crystal": 9.0}, "2 THz": {"by_the_defects": 92, "by_their_mass_alone": 6.7, "by_their_bonds_alone": 57, "in_the_pure_crystal": 30}, "3 THz": {"by_the_defects": 64, "by_their_mass_alone": 4.8, "by_their_bonds_alone": 58, "in_the_pure_crystal": 49}, "4 THz": {"by_the_defects": 19, "by_their_mass_alone": 2.5, "by_their_bonds_alone": 11, "in_the_pure_crystal": 85}}}, "lowest_resonance": "none up to 4.7 THz, below which over 90% of the pure crystal's heat is carried", "the_guest's_neighbours": [{"to": "1 Ga", "distance_Å": 2.54, "stretching_constant_eV_per_Å2": 7.9}, {"to": "3 Ga", "distance_Å": 2.6, "stretching_constant_eV_per_Å2": 4.4}], "As's_neighbours_in_the_pure_crystal": [{"to": "4 Ga", "distance_Å": 2.46, "stretching_constant_eV_per_Å2": 5.9}], "principal_stiffnesses_against_moving_that_atom_alone_eV_per_Å2": {"Sn": [7.7, 7.7, 11.4], "As in the pure crystal": [11.4, 11.4, 11.4]}}, "HSE06": {"mean_conductivity_at_300_K_without_free_carriers_W_per_m_K": {"pure": 46.9, "1e17 per cm³": 46.8, "1e18 per cm³": 46.2, "1e19 per cm³": 41.5, "1e20 per cm³": 26.3, "1e21 per cm³": 11.3}, "defects_per_cm3_that_lower_it_by": {"a tenth": 8.2e+18, "half": 1.4e+20}, "with_1e20_defects_per_cm3": {"fall_at_300_K_percent": 44, "added_thermal_resistivity_at_300_K_m_K_per_kW": 17, "conductivity_at_300_K_with_part_of_the_scattering_W_per_m_K": {"the change of mass alone": 41.6, "the change of the bonds alone": 28.8}, "other_conductivities_W_per_m_K": {"at 200 K": {"pure": 76.5, "with_defects": 36.5}, "at 400 K": {"pure": 33.4, "with_defects": 20.8}, "at 600 K": {"pure": 20.8, "with_defects": 14.7}, "with boundaries that limit free paths to 20 nm, at 300 K": {"pure": 7.42, "with_defects": 5.45}, "with boundaries that limit free paths to 100 nm, at 300 K": {"pure": 17.3, "with_defects": 10.3}, "with boundaries that limit free paths to 1000 nm, at 300 K": {"pure": 33.3, "with_defects": 17.4}}, "below_which_half_of_the_heat_is_carried_by_relaxation_times_at_300_K": {"frequency_THz": {"pure": 1.8}, "free_path_nm": {"pure": 220}}, "mean_scattering_rates_of_phonons_at_300_K_per_ns": {"0.5 THz": {"by_the_defects": 0.048, "by_their_mass_alone": 0.0042, "by_their_bonds_alone": 0.044, "in_the_pure_crystal": 1.9}, "1 THz": {"by_the_defects": 1.1, "by_their_mass_alone": 0.085, "by_their_bonds_alone": 1.0, "in_the_pure_crystal": 4.4}, "1.5 THz": {"by_the_defects": 15, "by_their_mass_alone": 0.73, "by_their_bonds_alone": 11, "in_the_pure_crystal": 7.9}, "2 THz": {"by_the_defects": 110, "by_their_mass_alone": 6.3, "by_their_bonds_alone": 69, "in_the_pure_crystal": 27}, "3 THz": {"by_the_defects": 62, "by_their_mass_alone": 5.0, "by_their_bonds_alone": 55, "in_the_pure_crystal": 50}, "4 THz": {"by_the_defects": 28, "by_their_mass_alone": 2.2, "by_their_bonds_alone": 17, "in_the_pure_crystal": 70}}}, "lowest_resonance": "none up to 4.8 THz, below which over 90% of the pure crystal's heat is carried", "the_guest's_neighbours": [{"to": "1 Ga", "distance_Å": 2.6, "stretching_constant_eV_per_Å2": 6.6}, {"to": "3 Ga", "distance_Å": 2.62, "stretching_constant_eV_per_Å2": 4.3}], "As's_neighbours_in_the_pure_crystal": [{"to": "4 Ga", "distance_Å": 2.45, "stretching_constant_eV_per_Å2": 6.1}], "principal_stiffnesses_against_moving_that_atom_alone_eV_per_Å2": {"Sn": [6.9, 6.9, 11.5], "As in the pure crystal": [11.9, 11.9, 11.9]}}, "PBEsol": {"mean_conductivity_at_300_K_without_free_carriers_W_per_m_K": {"pure": 36.9, "1e17 per cm³": 36.9, "1e18 per cm³": 36.4, "1e19 per cm³": 33.1, "1e20 per cm³": 22.5, "1e21 per cm³": 10.7}, "defects_per_cm3_that_lower_it_by": {"a tenth": 9.6e+18, "half": 2.1e+20}, "with_1e20_defects_per_cm3": {"fall_at_300_K_percent": 39, "added_thermal_resistivity_at_300_K_m_K_per_kW": 17, "conductivity_at_300_K_with_part_of_the_scattering_W_per_m_K": {"the change of mass alone": 33.2, "the change of the bonds alone": 24.6}, "other_conductivities_W_per_m_K": {"at 200 K": {"pure": 61.0, "with_defects": 32.1}, "at 400 K": {"pure": 26.2, "with_defects": 17.5}, "at 600 K": {"pure": 16.1, "with_defects": 12.0}, "with boundaries that limit free paths to 20 nm, at 300 K": {"pure": 6.14, "with_defects": 4.7}, "with boundaries that limit free paths to 100 nm, at 300 K": {"pure": 13.6, "with_defects": 8.74}, "with boundaries that limit free paths to 1000 nm, at 300 K": {"pure": 25.8, "with_defects": 14.8}}, "below_which_half_of_the_heat_is_carried_by_relaxation_times_at_300_K": {"frequency_THz": {"pure": 1.6}, "free_path_nm": {"pure": 250}}, "mean_scattering_rates_of_phonons_at_300_K_per_ns": {"0.5 THz": {"by_the_defects": 0.077, "by_their_mass_alone": 0.0055, "by_their_bonds_alone": 0.071, "in_the_pure_crystal": 1.9}, "1 THz": {"by_the_defects": 1.8, "by_their_mass_alone": 0.12, "by_their_bonds_alone": 1.5, "in_the_pure_crystal": 5.0}, "1.5 THz": {"by_the_defects": 40, "by_their_mass_alone": 1.5, "by_their_bonds_alone": 18, "in_the_pure_crystal": 11}, "2 THz": {"by_the_defects": 81, "by_their_mass_alone": 8.5, "by_their_bonds_alone": 67, "in_the_pure_crystal": 44}, "3 THz": {"by_the_defects": 70, "by_their_mass_alone": 4.9, "by_their_bonds_alone": 67, "in_the_pure_crystal": 70}, "4 THz": {"by_the_defects": 16, "by_their_mass_alone": 3.4, "by_their_bonds_alone": 7.8, "in_the_pure_crystal": 130}}}, "lowest_resonance": "none up to 4.3 THz, below which over 90% of the pure crystal's heat is carried", "the_guest's_neighbours": [{"to": "3 Ga", "distance_Å": 2.57, "stretching_constant_eV_per_Å2": 5.5}, {"to": "1 Ga", "distance_Å": 2.6, "stretching_constant_eV_per_Å2": 6.2}], "As's_neighbours_in_the_pure_crystal": [{"to": "4 Ga", "distance_Å": 2.46, "stretching_constant_eV_per_Å2": 5.9}], "principal_stiffnesses_against_moving_that_atom_alone_eV_per_Å2": {"Sn": [8.3, 8.3, 10.8], "As in the pure crystal": [10.9, 10.9, 10.9]}}}, "agreement": "At 300 K, 1e20 of these defects per cm³ lower the mean conductivity by 41% in r²SCAN, 44% in HSE06 and 39% in PBEsol. So the methods agree closely on the added resistivity, whose largest value is 1.07 times the smallest. Beside that of the As that it replaces, the guest's mean stiffness is 21% lower in r²SCAN, 29% lower in HSE06 and 16% lower in PBEsol. In every method the change of the bonds alone scatters more than that of mass. None of them has a resonance in the range that was searched.", "structure": {"host": {"cell_in_Å": {"r²SCAN": {"a": 5.672}, "HSE06": {"a": 5.667}, "PBEsol": {"a": 5.683}}, "sites_in_r²SCAN": [["Ga", "4a", 0.0, 0.0, 0.0], ["As", "4c", 0.25, 0.25, 0.25]], "starting_structure": "a measured one from the Crystallography Open Database"}, "the_guest's_place_in_r²SCAN_as_fractions_of_the_cell": [0.252, 0.252, 0.248], "nearby_atoms_in_r²SCAN_in_Å_from_the_guest_with_x_along_a_and_y_in_the_plane_of_a_and_b": [["Sn", 0.0, 0.0, 0.0], ["Ga", 1.47, 1.47, -1.47], ["Ga", -1.52, -1.52, -1.46], ["Ga", 1.46, -1.52, 1.52], ["Ga", -1.52, 1.46, 1.52], ["As", -2.87, -0.01, -2.84], ["As", 2.84, -0.01, 2.87], ["As", 2.84, -2.87, 0.01], ["As", -0.01, -2.87, -2.84], ["As", -2.87, 2.84, 0.01], ["As", -0.01, 2.84, 2.87], ["As", 2.86, 2.86, 0.0], ["As", 0.0, 2.86, -2.86], ["As", 2.86, 0.0, -2.86], ["As", -2.89, -2.89, 0.02], ["As", -0.02, -2.89, 2.89], ["As", -2.89, -0.02, 2.89]]}, "notes": {"on all the methods": ["These values are for this defect alone, spread at random, with no clusters or precipitates. The higher concentrations may be far more than the crystal can dissolve.", "A charged defect comes with free carriers or with other defects that balance its charge, and their own scattering is left out, as is any heat that carriers conduct. For a shallow dopant, the free carriers can scatter more than the dopant does.", "The charge's pull on the ions is included only within the supercell. In 16 tests in r²SCAN, carrying it on to 11 Å by Coulomb's law typically raised the added resistivity by about 10% (from −4 to +21%), so it's probably a little low here, unless other charges screen that pull. The rates at the lowest frequencies typically rose by half, and at most nearly threefold, while some others fell. In 56 more tests it moved the lowest resonance by over 10% in about a tenth, and at most by a factor of two.", "Scattering by the defect's spin, or by its hopping between equivalent distortions, is left out.", "Spin–orbit coupling is left out.", "In r²SCAN, the added resistivity at 1e20 per cm³ changes by 1% without the finest mesh of wavevectors, by relaxation times, and by 9.7% if the second neighbours' own force constants come from the strain alone.", "The pure crystal's own force constants and scattering rates were calculated once beforehand, in 113 core-hours, which the runs below leave out.", "VASP prints its BRMIX warning once in a charged cell's first, rough run, since that starts from neutral atoms' density. That one is harmless."], "on r²SCAN": ["Its highest filled level lies only 0.28 eV below the lowest empty one of that spin. The force constants are sensitive to that gap, and phonons may also scatter by exciting the electrons, which is left out."]}, "run_times": ["r²SCAN relaxation in VASP, 3 runs (64 to 216 atoms): 548 to 1,853 s each on 32 vCPUs (AMD EPYC, Intel Xeon).", "r²SCAN relaxation in VASP (64 atoms): 109 s on 16 vCPUs (AMD EPYC).", "r²SCAN force constants in VASP, 2 runs (64 atoms): 317 to 2,056 s each on 16 vCPUs (AMD EPYC).", "the change in the force constants, and the supercell's stability, 4 runs: 1 to 2 s each on 4 vCPUs (AMD EPYC).", "r²SCAN force constants in VASP, 3 runs (216 atoms): 1,764 to 2,365 s each on 32 vCPUs (Intel Xeon).", "the T-matrix, and the Boltzmann equation in phono3py, 3 runs: 278 to 381 s each on 16 vCPUs (AMD EPYC, Intel Xeon).", "the scattering's phase shifts, for any resonances, 3 runs: 66 to 82 s each on 16 vCPUs (AMD EPYC).", "HSE06 relaxation in VASP (64 atoms): 943 s on 16 vCPUs (AMD EPYC).", "HSE06 single point, with the orbitals' phases, in VASP (64 atoms): 385 s on 16 vCPUs (Intel Xeon).", "HSE06 force constants in VASP, 3 runs (64 atoms): 1,369 to 2,136 s each on 16 vCPUs (AMD EPYC).", "PBEsol relaxation in VASP (64 atoms): 126 s on 16 vCPUs (AMD EPYC).", "PBEsol force constants in VASP (64 atoms): 478 s on 16 vCPUs (Intel Xeon)."]}